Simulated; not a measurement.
{"formula": "CsPCl4", "space_group": "C2/m", "property": "effective masses", "method": {"name": "r²SCAN+rVV10 without spin–orbit coupling or phonons, as the bare bands' conductivity masses, averaged over each edge's carriers at 300 K", "program": "The DFT code and BoltzTraP2 26.3.1", "known_error": "We have no test on bands as narrow as its holes', whose masses depend strongly on the functional, and whose real carriers often hop as small polarons, while in our tests the electrons' masses of 12 semiconductors were 8% off HSE06's."}, "notes": ["The layers lie in the ab plane.", "A carrier's mass is the harmonic mean over directions.", "The distance to the next band is the least at one k-point, among the states within 0.1 eV of the edge.", "Coordinates of k are in the reciprocal axes of the conventional cell.", "The remaining notes are on the crystal's structure and ground state.", "The gap of a halide in r²SCAN+rVV10 is typically 25 to 35% too narrow, by our tests."], "caution": "The crystal's structure or ground state is in some doubt; see the notes after the results.", "values": {"electron_mass_mₑ": 1.9, "electron_masses_by_direction_mₑ": {"along b": 1.0, "at 13° from [10−1]": 1.9, "at 20° from the normal to the bc plane": 7.8}, "electron_mass_within_layers_mₑ": 1.6, "electron_density_of_states_mass_mₑ": 2.6, "effective_density_of_conduction_states_at_300_K_per_cm3": 1.1e+20, "conduction_bottom_at": "zone-boundary point k = (1, 0, 0)", "distance_to_the_next_conduction_band_eV": 0.05, "hole_mass_mₑ": 5.4, "hole_masses_by_direction_mₑ": {"at 19° from c": 3.1, "at 19° from the normal to the bc plane": 6.9, "along b": 12}, "hole_mass_within_layers_mₑ": 6.7, "hole_density_of_states_mass_mₑ": 6.5, "effective_density_of_valence_states_at_300_K_per_cm3": 4.1e+20, "valence_top_at": "Γ", "distance_to_the_next_valence_band_eV": 0.01}, "structure": {"cell": {"a": 9.746, "b": 7.841, "c": 11.063, "beta": 109.75}, "sites": [["Cs", "4i", 0.1708, 0, 0.8637], ["P", "4i", 0.4702, 0, 0.7592], ["Cl", "4g", 0, 0.2659, 0], ["Cl", "4i", 0.307, 0, 0.2014], ["Cl", "8j", 0.0865, 0.2967, 0.3721]], "relaxed_in": "r²SCAN+rVV10", "starting_structure": "a calculated one from the Alexandria database"}, "ground_state": {"method": "r²SCAN+rVV10", "program": "dft", "energy_above_hull_meV_per_atom": 65, "magnetic_order": "none"}, "notes_on_the_results": {"notes": ["The remaining notes are on the crystal's structure and ground state.", "The crystal's relaxation moved far from the starting structure."]}, "run_times": {"this_property": ["r²SCAN+rVV10 single point with band energies, 5 runs (12 atoms, 30 k-points): from 6 s (bands at 44 k-points) to 22 s (bands at 320 k-points) on 16 vCPUs (AMD EPYC), summing to 69 s.", "r²SCAN+rVV10 single point with band energies (12 atoms, 30 k-points, bands at 1 k-point): 10 s on 4 vCPUs (Intel Xeon).", "BoltzTraP2, band interpolation and Boltzmann transport (12 atoms, 8 bands, 549 irreducible k-points): 6 s on 4 vCPUs (AMD EPYC).", "Together these used 19 vCPU-minutes."]}}